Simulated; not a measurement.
{"formula": "Sc6Ag5Zn", "space_group": "Immm", "property": "orbital make-up of the electronic states", "method": {"name": "r²SCAN, with Löwdin's projections of the states", "program": "our DFT code", "known_error": "In our tests on 61 crystals, our DFT code and VASP agreed within 0.05 eV on a centre and 1 point on a share nine times in ten, but another choice of orbitals often changes a share by 10 to 60% of itself, and typically moves a centre by 0.1 eV, or by 0.3 for an early metal's d and 0.7 for a metal's p."}, "notes": ["Our DFT code projects the states on free atoms' orbitals, made orthogonal by Löwdin's method, and our own script averages over energy, so counts and shares are approximate.", "A shell's centre is the mean energy of the middle 80% of its filled states, over all its element's atoms, and its marks are the means around their 10% and 90% points. Its count includes its share of the bonds, so a formally empty shell has one too.", "In our tests against measurement (in arXiv:1505.05245 and arXiv:2007.11150), r²SCAN put the d states of Zn and Cd 1.6 to 3.2 eV too high.", "Energies are from the Fermi level, and states are counted down to −12 eV, or −17 for Sc 3d and Zn 3d. A shell may have gaps between its marks, so its centre is a mean and needn't be a level. Weight in a distant band can pull a mark far out, and the centre too.", "Densities of states are of both spins, and are converged to about 5%, except beside narrow peaks and in dips. Those at the Fermi level are averaged over about 0.1 eV, so beside a steep edge they take in its tail.", "The rest of the states lies in shells that aren't named, such as most elements' outer s, or in no orbital, as between the atoms. Most metals' empty p shells aren't projected on, so their neighbours' counts and shares take in part of that weight.", "The d shell of Sc is wide enough to take in part of the neighbours' states, so its weight in the filled states and at the Fermi level can be too high."], "values": {"filled_shells": {"Sc 3d": {"electrons_per_atom": 1.9, "centre_eV": -1.73, "lower_mark_eV": -5.4, "upper_mark_eV": -0.2}, "Ag 4d": {"electrons_per_atom": 9.7, "centre_eV": -5.38, "lower_mark_eV": -5.8, "upper_mark_eV": -4.7}, "Zn 3d": {"electrons_per_atom": 9.9, "centre_eV": -7.23, "lower_mark_eV": -7.3, "upper_mark_eV": -7.2}}, "states_at_the_fermi_level_per_eV_per_atom": 0.66, "mean_states_per_eV_per_atom_in_ranges_from_the_fermi_level": {"−1.5 to 0 eV": 0.61, "−0.3 to 0 eV": 0.66, "0 to 0.3 eV": 0.79, "0 to 1.5 eV": 1.11}, "shares_at_the_fermi_level_percent": {"Sc 3d": 67, "Ag 4d": 4, "the rest": 29}, "states_at_the_fermi_level_per_eV_per_atom_of_its_element": {"Sc 3d": 0.89, "Ag 4d": 0.063, "Zn 3d": 0.012}}, "structure": {"cell": {"a": 4.815, "b": 6.79, "c": 14.463}, "sites": [["Sc", "4g", 0, 0.2536, 0], ["Sc", "8l", 0, 0.2482, 0.3347], ["Ag", "2b", 0, 0.5, 0.5], ["Ag", "4i", 0, 0, 0.1664], ["Ag", "4j", 0.5, 0, 0.3337], ["Zn", "2c", 0.5, 0.5, 0]], "relaxed_in": "r²SCAN", "starting_structure": "a calculated one from the Alexandria database"}, "ground_state": {"method": "r²SCAN", "program": "our DFT code", "energy_above_hull_meV_per_atom": 3, "magnetic_order": "none"}, "notes_on_the_results": {"notes": ["Within 1.5 eV of the Fermi level the density of states, per eV and atom and averaged over about 0.1 eV, is highest (1.97) at +0.50 eV. It stays above half of that from +0.28 to +0.68 eV. Within 1.5 eV of the Fermi level it is lowest (0.24) at +0.80 eV."]}, "run_times": {"this_property": ["Our DFT code, r²SCAN single point with density of states (12 atoms, 8×8×8 k-mesh, 15×15×15 k-mesh for the density of states): 2.2 min on 16 vCPUs (Intel Xeon)."]}}